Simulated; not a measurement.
{"formula": "Rb2Pb(SeO4)2", "space_group": "R-3m", "property": "surface energy and band edges", "of": {"face": "(1 0 -1 1)", "termination": "half a plane of Pb, with Rb at 0.97 Å beneath it as cut"}, "method": {"name": "r²SCAN on a slab, with HSE06 for the band edges that are marked so", "program": "dft", "known_error": "In our tests on ten faces, ionisation energies were on average 0.4 eV off in HSE06 and 0.8 in r²SCAN, and up to 1.1 and 1.7 too low (MgO), and seven faces' affinities 0.3 and 0.4 eV off on average, and up to 0.9 and 1.2; the surface energy is untested."}, "notes": ["The cut leaves half of one plane on each side, and a face that ends in a whole plane can have very different values.", "The cut breaks 13.8 Rb–O (2.99 to 3.06 Å) and 6.9 Pb–O (2.66 Å) bonds per nm², for the two new faces together.", "The slab is bare and stoichiometric. A learned potential (PET-OMat) chose its cut and starting positions, from which r²SCAN relaxed it, with its middle held. A reconstruction may have been missed.", "The remaining notes are on the crystal's structure and ground state.", "The gap in r²SCAN is typically 20 to 30% too narrow, by our tests.", "With spin–orbit coupling a gap in r²SCAN is usually too narrow, so it needn't be nearer the real one than the gap without."], "structure": {"cell": {"a": 5.783, "c": 21.987}, "sites": [["Rb", "6c", 0, 0, 0.1988], ["Pb", "3a", 0, 0, 0], ["Se", "6c", 0, 0, 0.3975], ["O", "6c", 0, 0, 0.3232], ["O", "18h", 0.1556, 0.8444, 0.5771]], "relaxed_in": "r²SCAN", "starting_structure": "a calculated one from the Materials Cloud three-dimensional crystals database, as copied in the data set Massive Atomic Diversity", "slab": {"atoms": 130, "thickness_A": 24.4, "surface_cell": {"a": 8.05, "b": 11.48, "gamma": 109.9}}}, "values": {"surface_energy_J_per_m2": 0.26, "ionisation_energy_eV": 5.95, "electron_affinity_eV": 1.65, "ionisation_energy_hse06_eV": 6.58, "electron_affinity_hse06_eV": 1.31, "gap_at_face_eV": 4.29, "tensile_surface_stress_averaged_over_directions_N_per_m": 0.0, "outer_atoms_move_out_from_slab_middle_A": {"Pb": -0.6}}, "ground_state": {"method": "r²SCAN", "program": "dft", "energy_above_hull_meV_per_atom": 0, "magnetic_order": "none"}, "notes_on_the_results": {"notes": ["The values leave out spin–orbit coupling, which takes the crystal's gap from 4.29 to 3.92 eV, and can move both band edges."]}, "run_times": {"this_property": ["The learned potential PET-OMat, first guess at the structure, which DFT may not use (13 atoms): 11 s on 4 vCPUs (AMD EPYC).", "The learned potential PET-OMat, screening and relaxations of candidate slabs, 3 runs (at most 128 atoms): from 3.5 min (1 face) to 11 min (12 faces) on 16 vCPUs (AMD EPYC), summing to 19 min.", "r²SCAN relaxation in a fixed cell, 6 runs (cell with vacuum): from 12 s (26 atoms, 9 k-points, 5 steps) to 82 s (130 atoms, 4 k-points, 6 steps) on 16 vCPUs (AMD EPYC), summing to 3.5 min.", "r²SCAN single point, 7 runs: from 8 s (13 atoms, 4×4×4 k-mesh) to 32 s (39 atoms, 6 k-points, cell with vacuum) on 4 vCPUs (AMD EPYC), summing to 2.3 min.", "r²SCAN single point, 5 runs (cell with vacuum): from 17 s (39 atoms, 12 k-points) to 76 s (130 atoms, 6 k-points) on 16 vCPUs (AMD EPYC), summing to 3.0 min.", "r²SCAN single point with band energies, 3 runs (cell with vacuum): from 16 s (39 atoms, 16 k-points, bands at 12 k-points) to 2.4 min (130 atoms, 6 k-points, bands at 17 k-points) on 16 vCPUs (AMD EPYC), summing to 3.6 min.", "r²SCAN single point with band energies, 2 runs (13 atoms, bands at 1 k-point): 6 s (25 k-points) and 6 s (36 k-points) on 4 vCPUs (AMD EPYC).", "HSE06 single point with band energies (13 atoms, 25 k-points, bands at 3 k-points): 9 s on 16 vCPUs (AMD EPYC).", "HSE06 single point, 3 runs (cell with vacuum): from 23 s (26 atoms, 9 k-points) to 2.1 min (78 atoms, 4 k-points) on 16 vCPUs (AMD EPYC), summing to 3.6 min.", "Together these used 8.8 vCPU-hours.", "These runs were for 3 cuts of its faces together."]}}